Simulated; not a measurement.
{"formula": "YTe", "space_group": "Fm-3m", "property": "surface energy and work function", "of": {"face": "(1 1 1)", "termination": "half a plane of Te, with Y at 1.77 Å beneath it as cut"}, "method": {"name": "r²SCAN+rVV10 on a slab", "program": "dft", "known_error": "In our r²SCAN tests, work functions were 0.2 eV too low on average and up to 0.7 (37 faces of 16 crystals), and five elements' mean surface energies within 21% of measurement; compounds' are untested."}, "notes": ["The surface stress is rough: in our test on one face of a metal, it went from 0.8 to 1.9 N/m with the mesh and the thickness.", "The cut leaves half of one plane on each side, and a face that ends in a whole plane can have very different values.", "The cut breaks 18.4 Y–Te (3.07 Å) bonds per nm², for the two new faces together.", "The slab is bare and stoichiometric. A learned potential (PET-OMat) chose its cut and starting positions, from which r²SCAN+rVV10 relaxed it, with its middle held. A reconstruction may have been missed, and no other thickness was tried.", "The values leave out spin–orbit coupling.", "The remaining notes are on the crystal's structure and ground state.", "A real form can lie above another if it is made at high pressure or temperature. DFT can also misrank two forms, as r²SCAN puts rutile above anatase, and hcp Co above bcc."], "caution": "The crystal's structure or ground state is in some doubt; see the notes after the results.", "structure": {"cell": {"a": 6.138}, "sites": [["Y", "4a", 0, 0, 0], ["Te", "4b", 0.5, 0.5, 0.5]], "relaxed_in": "r²SCAN+rVV10", "starting_structure": "a measured one from the Crystallography Open Database", "slab": {"atoms": 16, "thickness_A": 14.2, "surface_cell": {"a": 4.34, "b": 7.52, "gamma": 90.0}}}, "values": {"surface_energy_J_per_m2": 0.97, "work_function_eV": 4.33, "tensile_surface_stress_averaged_over_directions_N_per_m": 1.5, "outer_atoms_move_out_from_slab_middle_A": {"Te": -0.01}}, "ground_state": {"method": "r²SCAN+rVV10", "program": "dft", "energy_above_hull_meV_per_atom": 35, "magnetic_order": "none"}, "notes_on_the_results": {"notes": ["Another cut of this face gives 1.06 J/m², as the mean of its two sides.", "Another cut of this face gives 1.11 J/m².", "The remaining notes are on the crystal's structure and ground state.", "The crystal lies 35 meV per atom above another structure of this formula, one built by analogy with a form of ScTe, in space group P6_3/mmc."]}, "run_times": {"this_property": ["The learned potential PET-OMat, first guess at the structure, which DFT may not use (2 atoms): 10 s on 4 vCPUs (AMD EPYC).", "The learned potential PET-OMat, screening and relaxations of candidate slabs, 3 runs (at most 112 atoms): from 19 s (1 face) to 44 s (8 faces) on 16 vCPUs (AMD EPYC), summing to 94 s.", "r²SCAN+rVV10 relaxation in a fixed cell, 6 runs (cell with vacuum): from 11 s (10 atoms, 81 k-points, 4 steps) to 38 s (28 atoms, 30 k-points, 4 steps) on 16 vCPUs (AMD EPYC), summing to 2.2 min.", "r²SCAN+rVV10 single point, 7 runs: from 24 s (10 atoms, 169 k-points, cell with vacuum) to 64 s (4 atoms, 1,976 k-points) on 4 vCPUs (AMD EPYC), summing to 4.3 min.", "r²SCAN+rVV10 single point, 4 runs (cell with vacuum): from 19 s (14 atoms, 117 k-points) to 33 s (28 atoms, 63 k-points) on 16 vCPUs (AMD EPYC), summing to 1.7 min.", "Together these used 1.8 vCPU-hours.", "These runs were for 6 cuts of its faces together."]}}